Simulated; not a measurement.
{"formula": "K3(SeO4)F", "space_group": "I4/mcm", "property": "point defect", "of": {"defect": "F vacancy"}, "method": {"name": "DD-RSH-CAM supercell at one k-point, with the atoms held where r²SCAN left them after a search in PBEsol, and corrected for its size", "program": "VASP 6.6.1, with our DFT code for the band gap and the permittivities, and pydefect 0.10.1 for the correction", "known_error": "Seven anion vacancies' levels were 0.2 eV from measured ones on average."}, "notes": ["Charges from +1 to −1 were calculated, in a supercell of 72 atoms whose images lie 10.3 Å apart. There, at one mean-value k-point, away from Γ, VASP relaxed five defect structures with PBEsol, and then, with r²SCAN, the best at each charge that the defect held. A relaxation stops, often at its first step in the second functional, once it is predicted to gain under 4 meV more in the first or 8 meV in the second, and that gain is counted. One that runs out of steps may have up to 50 meV left. The size correction (after Kumagai and Oba) uses a static permittivity of 6.5 to 8.8 by axis.", "In our tests on nine oxides of Zn, Cd or main-group metals, DD-RSH-CAM's gap was always wider than the measured one, by 0.7 eV on average. So this gap may be too wide, and levels may lie nearer one edge or both than is given.", "The remaining notes are on the crystal's structure and ground state.", "The gap in r²SCAN is typically 20 to 30% too narrow, by our tests."], "caution": "Some of these results are doubtful; see the notes after them.", "values": {"host_band_gap_eV": 9.6, "stable_charges": [1, 0], "further_charges_may_be_stable": true, "transition_levels": [{"charges": "+1/0", "above_valence_band_eV": 8.36, "below_conduction_band_eV": 1.24}]}, "structure": {"cell": {"a": 7.282, "c": 11.429}, "sites": [["K", "4a", 0, 0, 0.25], ["K", "8h", 0.1875, 0.6875, 0], ["Se", "4b", 0, 0.5, 0.25], ["O", "16l", 0.1286, 0.6286, 0.3356], ["F", "4c", 0, 0, 0]], "relaxed_in": "r²SCAN", "starting_structure": "a calculated one from the Materials Project"}, "ground_state": {"method": "r²SCAN", "program": "our DFT code", "energy_above_hull_meV_per_atom": 0, "magnetic_order": "none"}, "notes_on_the_results": {"notes": ["VASP then ran DD-RSH-CAM on two of the defect's structures and on the perfect cell, with the atoms held. Those are the states that were stable in r²SCAN or might become so, and the hybrid hasn't tested any other charge. The valence-band top is the perfect cell's highest level, moved by r²SCAN's step from its k-point to the true top, and the gap of 9.6 eV is DD-RSH-CAM's by our DFT code. DD-RSH-CAM's share of exact exchange falls from 100% at short range to 43% at long range, which is the inverse of the crystal's electronic permittivity, and is half way between at 0.3 Å.", "As the Fermi level rises through the gap, the defect's charge goes from +1 to 0. (+1/0) lies 8.36 eV above the valence-band top and 1.24 eV below the conduction-band bottom. No negative state was found to be stable in the gap (but no starting structure put a second electron into the first one's distortion).", "Counting from the valence-band top, the study from r²SCAN's energies, in HSE06's gap of 6.2 eV, has (+1/0) at 4.34 eV. That puts (+1/0) 1.87 eV below HSE06's conduction-band bottom. That study's energy at a charge of 0 isn't plain r²SCAN's, whose self-interaction tends to spread a carrier. The trapped electron's energy is taken from its orbital, as calculated in the same structure without that carrier. Not all of that study's levels are settled.", "At a charge of +1, its 6 nearest K (at first 2.65 to 2.86 Å away) move about 0.2 Å outwards. At a charge of 0, with one unpaired electron and 70% of the atoms' spin on two O, its 6 nearest K (at first 2.65 to 2.86 Å away) move about 0.2 Å outwards.", "At a charge of 0, DD-RSH-CAM leaves a force of 1.6 eV/Å, net of any in the perfect cell, on an atom, so that state might gain up to some tenths of an eV by relaxing. With self-interaction taken out, the study in r²SCAN traps an electron 1.87 eV from the conduction-band bottom, at a charge of 0. Methods can differ by half an eV or more on such a carrier, even on one structure."]}, "run_times": {"this_property": ["Our DFT code, r²SCAN DFPT permittivity and Born charges with their ground state (18 atoms, 32 k-points, further k-points of its own for the field's response): 10 s on 16 vCPUs (AMD EPYC).", "Our DFT code, RPA@r²SCAN dielectric matrix at one q-point with its ground state (18 atoms, 4 k-points, 1,264 empty bands, 150 eV screening cutoff): 1.7 min on 16 vCPUs (Intel Xeon).", "Our DFT code, DD-RSH-CAM single point (18 atoms, 16 k-points): 24 s on 16 vCPUs (Intel Xeon).", "Our DFT code, r²SCAN single point (18 atoms, 32 k-points): 11 s on 4 vCPUs (Intel Xeon).", "Our DFT code, HSE06 single point (18 atoms, 16 k-points): 21 s on 16 vCPUs (Intel Xeon).", "Our DFT code, r²SCAN single point with band energies (18 atoms, 75 k-points, bands at 4 k-points): 14 s on 4 vCPUs (Intel Xeon).", "Our DFT code, r²SCAN DFPT Γ-point phonons, permittivity and Born charges with their ground state (18 atoms, 32 k-points, further k-points of its own for the field's response): 17 s on 16 vCPUs (AMD EPYC).", "pydefect, finite-size charge corrections, 11 runs: 2 to 4 s each on 4 vCPUs, summing to 29 s.", "Its runs, timed or not, include those on the perfect crystal, and the semilocal search for the defect's structures."]}}